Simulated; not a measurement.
{"material": "amorphous Sb₁₀Si₉Te₈₁", "family": "chalcogenide glasses", "design": {"Ge": 0, "As": 0, "Sb": 10, "Si": 9, "Ga": 0, "chalcogens": {"Te": 100}}, "nominal_atomic_percent": {"Sb": 10, "Si": 9, "Te": 81.0}, "method": "One small cell of this glass, which a learned potential quenched from the melt. r²SCAN-D3 in the DFT code relaxed the atoms without spin, in a cell whose volume the potential had set, and HSE06 was run on the result. A gap lies between a cell's highest filled and lowest empty levels at Γ. The gap without tail states leaves about four orbitals per hundred atoms out of each band. The formation energy is from the elements' crystals, with no correction. The quench is many orders of magnitude faster than any real melt's, and the glass has no hydrogen or pores, so a deposited film may be denser or lighter. This composition may crystallise or unmix when it is really melted. In tests r²SCAN-D3 lowered the potential's resting cells by 20 to 75 meV/atom, so the potential's structures are approximate. No glass with Sb and without Ge was compared with measurements. In such selenides this potential has given Sb four Se at 2.72 Å, where measured Ge–Ga–Sb–Se glasses have three at 2.58 Å, so this network may be its artefact.", "check_against_measurements": "None of these values has been checked against measurements.", "atoms_in_the_cell": {"Sb": 8, "Si": 7, "Te": 64}, "shows_crystalline_order": false, "formation_energy_ev_per_atom": 0.052, "r2scan_gap_ev": 0.596, "r2scan_gap_without_tail_states_ev": 0.986, "hse06_gap_ev": 0.803, "hse06_gap_without_tail_states_ev": 1.31, "relaxation": {"converged": true, "steps": 19, "energy_change_ev": -2.697, "largest_force_left_ev_per_angstrom": 0.036}, "structure_from_the_learned_potential": {"cubic_cell_side_angstrom": 14.119, "positions_angstrom": {"Sb": [[9.994, 9.572, 2.427], [6.541, 7.274, 12.828], [2.067, 14.055, 12.413], [12.126, 13.437, 10.189], [12.383, 1.807, 12.442], [8.953, 3.511, 0.594], [6.617, 7.228, 5.807], [1.713, 8.607, 5.914]], "Si": [[2.78, 8.465, 12.596], [4.39, 4.665, 7.268], [7.266, 10.882, 5.301], [13.51, 9.246, 13.714], [13.422, 10.375, 8.115], [4.972, 11.239, 5.713], [6.713, 0.129, 4.291]], "Te": [[6.951, 0.077, 1.782], [10.833, 3.262, 10.116], [2.35, 2.902, 4.439], [7.931, 11.349, 10.638], [4.568, 5.307, 4.809], [3.849, 9.546, 4.208], [1.527, 2.754, 12.176], [11.232, 1.183, 8.258], [9.809, 8.443, 13.259], [7.032, 1.792, 7.765], [9.813, 0.682, 13.245], [0.742, 10.94, 10.137], [7.898, 11.677, 13.385], [7.405, 8.689, 10.193], [4.444, 11.104, 8.144], [5.818, 0.618, 11.948], [10.213, 2.445, 2.964], [3.85, 10.644, 11.814], [7.63, 4.671, 11.866], [11.099, 9.399, 5.029], [4.348, 13.557, 4.875], [13.143, 7.869, 7.972], [9.842, 4.872, 7.322], [0.701, 11.235, 6.203], [3.122, 0.38, 0.955], [11.598, 10.541, 12.682], [5.545, 10.32, 14.031], [8.403, 6.258, 1.748], [11.208, 11.55, 8.209], [1.038, 2.876, 8.7], [12.813, 7.572, 1.408], [3.483, 8.434, 8.154], [8.436, 9.433, 6.992], [1.107, 10.774, 0.676], [2.736, 8.405, 1.005], [11.075, 6.432, 11.622], [2.118, 2.926, 0.806], [8.352, 0.98, 10.831], [11.879, 13.157, 4.086], [12.775, 2.516, 1.914], [0.541, 1.145, 5.57], [12.512, 5.619, 4.263], [4.3, 2.215, 7.968], [13.254, 4.687, 9.911], [6.431, 5.802, 8.254], [0.724, 13.691, 9.347], [0.43, 7.925, 11.794], [12.085, 4.396, 13.995], [7.161, 2.498, 5.047], [7.201, 9.867, 3.0], [6.33, 2.777, 1.608], [13.513, 9.375, 3.482], [5.17, 3.34, 11.865], [5.623, 6.256, 1.395], [0.329, 13.741, 3.232], [10.599, 7.986, 9.302], [13.689, 13.449, 13.546], [2.233, 5.513, 8.283], [8.89, 5.859, 4.811], [4.049, 6.521, 11.666], [12.085, 3.652, 6.216], [1.16, 5.475, 4.111], [8.588, 12.995, 5.414], [10.705, 12.255, 1.787]]}}, "structure_relaxed_by_dft": {"cubic_cell_side_angstrom": 14.119, "positions_angstrom": {"Sb": [[10.213, 9.197, 2.545], [6.572, 6.921, 13.147], [2.097, 0.092, 12.44], [12.21, 13.579, 10.007], [12.028, 2.232, 12.417], [8.895, 3.392, 0.778], [6.767, 7.144, 5.721], [1.802, 8.449, 6.405]], "Si": [[2.887, 8.284, 12.534], [4.369, 4.602, 7.392], [7.321, 10.805, 5.195], [13.627, 9.486, 13.435], [13.569, 10.608, 7.948], [5.029, 11.172, 5.55], [6.854, 0.055, 4.324]], "Te": [[7.4, 14.098, 1.887], [10.558, 3.443, 10.182], [2.304, 2.845, 4.467], [7.715, 11.352, 10.498], [4.446, 5.129, 4.914], [3.963, 9.232, 4.413], [1.641, 2.858, 12.415], [10.832, 1.336, 8.349], [9.693, 9.185, 13.326], [6.96, 1.742, 7.828], [9.913, 0.526, 13.144], [0.69, 11.407, 10.045], [7.993, 11.442, 13.269], [7.172, 8.61, 10.298], [4.377, 11.534, 7.947], [5.737, 0.575, 12.467], [10.295, 2.301, 3.324], [4.221, 10.279, 11.71], [7.544, 4.333, 12.197], [11.326, 9.222, 5.132], [4.462, 13.5, 4.772], [13.282, 8.161, 8.012], [10.33, 5.275, 7.281], [0.951, 11.129, 5.947], [3.33, 0.38, 0.932], [11.754, 10.406, 11.944], [5.308, 10.01, 0.218], [8.428, 6.104, 1.708], [11.435, 11.921, 7.835], [0.429, 3.591, 8.029], [13.063, 7.867, 1.175], [3.727, 8.935, 8.557], [8.454, 9.291, 6.821], [1.098, 11.224, 0.251], [2.857, 8.55, 0.922], [10.702, 6.42, 11.745], [2.064, 2.822, 1.249], [8.107, 0.65, 10.966], [11.69, 12.869, 4.028], [12.585, 2.307, 1.804], [0.429, 0.854, 5.302], [12.747, 5.457, 3.955], [4.246, 2.152, 8.016], [12.812, 5.176, 10.027], [6.466, 5.74, 8.207], [0.742, 0.015, 9.23], [0.587, 8.137, 11.546], [11.785, 4.58, 14.009], [7.133, 2.426, 5.071], [7.406, 9.715, 2.927], [6.31, 2.585, 1.792], [13.813, 9.364, 3.644], [4.878, 3.279, 12.294], [5.691, 5.905, 1.596], [13.962, 13.912, 2.798], [9.747, 7.862, 9.466], [13.668, 13.453, 13.45], [2.321, 5.567, 8.612], [9.079, 5.713, 4.783], [4.204, 6.319, 11.627], [12.033, 3.562, 5.809], [1.388, 5.584, 4.401], [8.569, 12.908, 5.646], [10.785, 11.845, 1.668]]}}, "run_times": ["a learned potential's quench at 0.5 K/ps in LAMMPS, 4 melts to a run, 4 runs (400 atoms): 4,262 to 5,106 s each on 4 vCPUs (AMD EPYC).", "a learned potential's quench of 6 small cells in LAMMPS (79 atoms): 157 s on 4 vCPUs (AMD EPYC).", "r²SCAN-D3 relaxation, 6 runs (79 atoms): 195 to 708 s each on 16 vCPUs (AMD EPYC, Intel Xeon).", "r²SCAN-D3 single point, 6 runs (79 atoms): 8 to 52 s each on 16 vCPUs (AMD EPYC, Intel Xeon).", "HSE06 single point, 6 runs (79 atoms): 25 to 56 s each on 16 vCPUs (AMD EPYC, Intel Xeon)."]}